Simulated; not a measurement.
{"formula": "Sc2SnS4", "space_group": "Cmcm", "property": "elastic stiffness", "method": {"name": "r²SCAN, from the stresses under strains of about 1% with the atoms relaxed, at 0 K", "program": "dft", "known_error": "In our tests of r²SCAN on semiconductors and insulators without moments, the bulk modulus was typically 6% from the measured one (167 crystals), and the shear modulus 4%, mostly too high (57)."}, "notes": ["The constants are the independent ones, in Voigt's notation, with x along a and y in the plane of a and b.", "The first three moduli are a polycrystal's, as Hill's means of Reuss's and Voigt's bounds, and they give the sound speeds and the Debye temperature. The hydrostatic bulk modulus is a single crystal's, in the limit of zero pressure. The minimum conductivity is Cahill's estimate of what vibrations alone would carry in the same solid fully disordered, at high temperature, and isn't the crystal's.", "An elastically stable crystal can still have unstable vibrations.", "The values leave out spin–orbit coupling."], "values": {"bulk_modulus_GPa": 62.7, "shear_modulus_GPa": 33.2, "young_modulus_GPa": 84.6, "poisson_ratio": 0.28, "elastically_stable": true, "elastic_constants_GPa": {"C11": 130, "C12": 38.7, "C13": 35.3, "C22": 103, "C23": 44.1, "C33": 98.0, "C44": 23.7, "C55": 32.9, "C66": 43.0}, "density_g_per_cm3": 3.72, "hydrostatic_bulk_modulus_GPa": 62.5, "bulk_modulus_bounds_GPa": [62.5, 63.0], "shear_modulus_bounds_GPa": [32.3, 34.1], "universal_anisotropy_index": 0.29, "bulk_over_shear_modulus": 1.89, "young_moduli_along_x_y_z_GPa": [111, 78.3, 76.0], "linear_compressibilities_along_x_y_z_per_TPa": [4.41, 5.43, 6.17], "longitudinal_sound_speed_km_per_s": 5.36, "transverse_sound_speed_km_per_s": 2.99, "mean_sound_speed_km_per_s": 3.33, "debye_temperature_K": 356, "minimum_lattice_thermal_conductivity_W_per_m_K": 0.82}, "structure": {"cell": {"a": 3.758, "b": 12.43, "c": 12.878}, "sites": [["Sc", "8f", 0, 0.361, 0.0625], ["Sn", "4c", 0, 0.0921, 0.25], ["S", "4a", 0, 0, 0], ["S", "4c", 0, 0.4396, 0.25], ["S", "8f", 0, 0.2665, 0.6121]], "relaxed_in": "r²SCAN", "starting_structure": "a calculated one from the Alexandria database"}, "ground_state": {"method": "r²SCAN", "program": "dft", "energy_above_hull_meV_per_atom": 39, "magnetic_order": "none"}, "notes_on_the_results": {"notes": ["The remaining notes are on the crystal's structure and ground state.", "At its size, the gap in r²SCAN is typically 20 to 40% too narrow, by our tests, and can be under half the real one."]}, "run_times": {"this_property": ["r²SCAN relaxation in a fixed cell for the elastic constants, 7 runs (14 atoms, 192 k-points): from 19 s (3 steps) to 33 s (5 steps) on 16 vCPUs (AMD EPYC), summing to 3.1 min.", "r²SCAN single point for the elastic constants (14 atoms, 192 k-points): 21 s on 4 vCPUs (AMD EPYC).", "Together these used 51 vCPU-minutes."]}}